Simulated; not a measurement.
{"formula": "CaHPO4·2H2O", "space_group": "Cc", "property": "electronic permittivity and Born charges", "method": {"name": "HSE06 perturbation theory, with the ions held, on the structure from r²SCAN+rVV10", "program": "dft", "known_error": "In our tests of HSE06 on 19 crystals without moments, the electronic permittivity was typically 2% from the measured one, and at worst 35% too low, but no tested crystal was molecular or hydrogen-bonded."}, "notes": ["The indices and the reflectance, at normal incidence, hold well below the gap and above the vibrations, and the polarisability is by Clausius and Mossotti's relation. A single permittivity is a mean over directions, and the single index and the reflectance follow from the mean electronic permittivity. The principal indices are listed lowest first, and the birefringence is their spread.", "Tensors have x along a and y in the plane of a and b, and a Born tensor is that of the atom at its site's listed position, with a row for each direction of the field. An element's sites are numbered in the structure's order.", "The structure's stability wasn't tested in HSE06.", "The remaining notes are on the crystal's structure and ground state.", "The gap in r²SCAN+rVV10 is typically 20 to 30% too narrow, by our tests."], "structure": {"cell": {"a": 6.279, "b": 15.057, "c": 5.773, "beta": 119.43}, "sites": [["Ca", "4a", 0, 0.171, 0], ["H", "4a", 0.0973, 0.4341, 0.0972], ["H", "4a", 0.2435, 0.0867, 0.5341], ["H", "4a", 0.2494, 0.0079, 0.3588], ["H", "4a", 0.2663, 0.4874, 0.753], ["H", "4a", 0.2919, 0.3296, 0.8895], ["P", "4a", 0.4823, 0.1771, 0.9857], ["O", "4a", 0.0731, 0.2822, 0.3099], ["O", "4a", 0.2199, 0.3683, 0.7276], ["O", "4a", 0.2475, 0.0732, 0.3688], ["O", "4a", 0.2622, 0.4482, 0.2377], ["O", "4a", 0.2879, 0.1059, 0.8517], ["O", "4a", 0.387, 0.2472, 0.1061]], "relaxed_in": "r²SCAN+rVV10", "starting_structure": "a measured one, of the deuterated compound, from the Crystallography Open Database"}, "values": {"electronic_permittivity": 2.41, "refractive_index": 1.55, "principal_refractive_indices": [1.546, 1.55, 1.56], "birefringence": 0.013, "reflectance_below_the_gap": 0.047, "electronic_polarisability_Å3_per_formula_unit": 9.07, "electronic_permittivity_tensor": [[2.4, 0, 0.01], [0, 2.43, 0], [0.01, 0, 2.4]], "born_charges_e": [{"site": "Ca", "mean": 2.41, "tensor": [[2.66, -0.03, -0.06], [0.01, 2.17, 0.01], [-0.04, 0.03, 2.39]]}, {"site": "H1", "mean": 0.53, "tensor": [[0.64, 0.11, 0.19], [0.07, 0.37, 0.04], [0.16, 0.07, 0.57]]}, {"site": "H2", "mean": 0.62, "tensor": [[0.45, -0.1, -0.2], [-0.15, 0.38, 0.31], [-0.25, 0.24, 1.03]]}, {"site": "H3", "mean": 0.65, "tensor": [[0.39, -0.19, 0.02], [-0.16, 1.25, 0.08], [0.04, 0.04, 0.3]]}, {"site": "H4", "mean": 0.59, "tensor": [[0.37, 0.05, -0.04], [0.01, 1.05, -0.03], [-0.02, 0.07, 0.35]]}, {"site": "H5", "mean": 0.72, "tensor": [[0.35, -0.17, 0.16], [-0.05, 0.8, -0.53], [0.03, -0.56, 1.0]]}, {"site": "P", "mean": 3.19, "tensor": [[3.4, -0.03, -0.03], [0.15, 3.04, 0.2], [0.13, 0.02, 3.13]]}, {"site": "O1", "mean": -1.6, "tensor": [[-1.87, 0.26, 0.36], [0.29, -1.36, -0.37], [0.38, -0.41, -1.57]]}, {"site": "O2", "mean": -1.48, "tensor": [[-1.19, -0.1, -0.41], [-0.14, -1.43, 0.05], [-0.39, -0.08, -1.82]]}, {"site": "O3", "mean": -1.21, "tensor": [[-1.03, 0.21, -0.08], [0.22, -1.29, -0.07], [-0.06, -0.01, -1.31]]}, {"site": "O4", "mean": -1.07, "tensor": [[-0.97, -0.01, -0.11], [-0.01, -1.29, 0.05], [-0.08, 0.08, -0.97]]}, {"site": "O5", "mean": -1.64, "tensor": [[-1.53, -0.31, 0], [-0.37, -1.92, -0.44], [-0.05, -0.37, -1.47]]}, {"site": "O6", "mean": -1.7, "tensor": [[-1.69, 0.44, 0.21], [0.37, -1.77, -0.28], [0.17, -0.11, -1.63]]}]}, "measured": ["Measured: refractive index 1.546 (brushite, at 589 nm, single listed index).", "Measured: refractive index 1.5 (brushite, at 589 nm).", "Measured: size of the birefringence 0.012 (brushite)."], "ground_state": {"method": "r²SCAN+rVV10", "program": "dft", "energy_above_hull_meV_per_atom": 0, "magnetic_order": "none"}, "notes_on_the_results": {"notes": ["Light that passes straight through the layers has indices of 1.546 and 1.550, which differ by 0.004."]}, "run_times": {"this_property": ["HSE06 single point (26 atoms, 12 k-points): 23 s on 16 vCPUs (Intel Xeon).", "HSE06 DFPT permittivity and Born charges with their ground state (26 atoms, 12 k-points, further k-points of its own for the field's response): 78 s on 16 vCPUs (Intel Xeon).", "Together these used 27 vCPU-minutes."]}}